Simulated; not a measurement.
{"material": "amorphous SiO₂/largely crystalline HfO₂ with an oxide layer of 50% P and 50% Tc", "family": "dipole layers between amorphous silica and largely crystalline hafnia", "design": {"dopant": "P", "codopant": "Tc", "share": 50}, "added_cations_1e14_per_cm2": {"P": 3.63, "Tc": 3.63}, "method": "Learned potentials made this structure. NEP89 quenched the two films, and PET-MAD relaxed them, and then, with every mass set to 25 u, melted the middle of the stack at 5000 K, held it at 3200 K for 4.5 ps, cooled it to 1400 K in 9 ps and then to 100 K, and relaxed it. r²SCAN at 500 eV (PAW, Γ point, dipole correction) then relaxed it for up to 12 steps, towards 0.12 eV/Å. Atoms tagged 0 stayed where the potentials put them, and those tagged 2 moved as one body. The undoped stacks' and crystalline oxides' values were calculated beforehand in the DFT code, with the same PAW files. A threshold shift is the vacuum step of a blank, which is the same stack with a layer of HfO₂, less this stack's. In trials with P alone, no chain of bonds joined the silica to the hafnia in 3 of 16 cells. The shift of such a cell is that of two separate faces with the oxide between them, and not of a bonded gate stack. In trials with Tc alone, no chain of bonds joined the silica to the hafnia in 8 of 11 cells. The shift of such a cell is that of two separate faces with the oxide between them, and not of a bonded gate stack.", "check_against_measurements": "This method missed its check: for six elements, differences between mean shifts were 0.32 V off, where 0.25 was allowed and predicting no change gives 0.44. That supports a large change's direction, and not its size. The other quantities are unchecked. No measured shift was compared for P. No measured shift was compared for Tc.", "limits": "There is no silicon channel, gate metal or fixed charge, and the layer was put at the interface by hand. The potentials have no explicit long-range electrostatics. PET-MAD's energies favour large dipoles more than r²SCAN's do, so it probably exaggerates differences between layers. The slab's free faces can set its gap. The melt's height is fixed by an assumed volume for each oxide, which the added thickness mostly repeats.", "note": "This is one small glass. Its step scatters from glass to glass by 0.6 to 1.2 V, depending on the layer, so only the mean of many is a prediction. A state's shares are as the DFT code divides it among the atoms, and another division would give other shares.", "zero_of_the_shifts": "The blank only adds HfO₂ to HfO₂, which should shift nothing, yet its vacuum step lies 0.26 ± 0.05 V from that of the stack with no layer, for an unknown cause. So the zero of these shifts is unsure by about that much, and those from the blank were mostly more negative than the measured ones.", "r2SCAN": {"vacuum_step_hafnia_less_silica_eV": -2.538, "slab_gap_eV": 1.115, "highest_filled_state_shares": {"O": 0.96, "Si": 0.04, "Hf": 0.0, "P": 0.0, "Tc": 0.0}, "lowest_empty_state_shares": {"O": 0.48, "Si": 0.0, "Hf": 0.01, "P": 0.01, "Tc": 0.5}, "threshold_shift_V": 0.747, "largest_force_left_eV_per_angstrom": 1.343, "dopants": {"P": {"effective_coordination_number": 3.88, "oxygen_bond_angstrom": 1.534, "share_of_its_oxygens_on_Si": 0.0, "share_of_its_oxygens_on_Hf": 0.75}, "Tc": {"effective_coordination_number": 3.85, "oxygen_bond_angstrom": 1.728, "share_of_its_oxygens_on_Si": 0.0, "share_of_its_oxygens_on_Hf": 0.35}}, "Si_O_Si_bridges": 48, "oxygens_on_one_Si": 0, "O_O_bonds": 0}, "structure_from_the_learned_potentials": {"cell_angstrom": [10.5, 10.5, 31.0], "elements": "O O Si O Si O Si O O O O Si O Si O O Si O O O O O O Si O O O O Si O O O Si Si Si O O Si O O Si O Si O O Si Si O O Si O Si Si O Si Si O O O O O O O O O O O Si O O Si Si Hf O O Hf O Hf Hf O O O O O O Hf O Hf O O O O O Hf Hf O Hf Hf O O Hf Hf O O Hf Hf Hf O O Hf O Hf O O O O O O Hf Hf O O O Hf O Hf O O O O O O O O O O O O Hf O O O Hf Hf O O O O O O O O P O P O Tc O Tc O O O O P O O Tc O O O O O Tc O O P", "tags": "11100011000100101010111111001111011110100100110001010000101110011011010122222211221222221121222212211121121121211122221212121121112111112112112111111111111111111111111111111111", "positions_angstrom": [[7.042, 2.663, 10.221], [4.72, 5.604, 12.061], [0.584, 6.22, 10.719], [10.055, 2.446, 8.807], [4.059, 4.326, 5.857], [10.076, 6.903, 7.648], [3.408, 6.16, 11.247], [7.988, 1.354, 12.25], [9.13, 8.247, 5.77], [6.52, 6.773, 7.611], [8.006, 0.011, 5.702], [4.376, 8.832, 10.434], [5.602, 4.932, 5.791], [1.937, 6.441, 5.549], [1.157, 7.292, 9.602], [5.473, 0.71, 6.439], [6.333, 5.408, 11.757], [7.048, 4.171, 7.843], [7.251, 6.731, 12.053], [9.766, 10.467, 7.555], [8.95, 0.376, 9.998], [5.599, 8.06, 9.752], [1.571, 0.521, 9.915], [3.026, 0.56, 9.169], [4.848, 3.455, 9.153], [9.828, 6.931, 11.444], [3.003, 5.303, 5.011], [2.064, 6.485, 7.174], [8.94, 0.175, 11.598], [6.863, 4.0, 12.436], [2.077, 3.393, 9.149], [1.311, 3.452, 16.416], [3.913, 1.186, 6.283], [8.371, 7.64, 11.259], [6.399, 3.842, 9.297], [4.783, 9.921, 11.576], [3.48, 5.561, 9.743], [9.46, 9.825, 6.065], [6.518, 5.212, 10.151], [7.665, 1.368, 7.896], [1.809, 9.397, 5.806], [8.081, 7.757, 9.644], [6.841, 5.403, 6.788], [6.835, 9.361, 7.815], [8.408, 9.158, 11.886], [0.573, 3.314, 9.769], [6.793, 7.977, 8.67], [0.389, 10.054, 5.281], [3.007, 0.001, 5.574], [4.216, 0.943, 11.679], [3.948, 2.685, 5.564], [3.452, 4.206, 8.884], [1.074, 7.456, 8.009], [0.328, 6.162, 5.244], [9.141, 1.09, 8.571], [9.542, 6.713, 6.122], [2.677, 0.986, 12.305], [3.537, 4.511, 7.337], [3.592, 9.539, 9.192], [5.378, 1.871, 12.302], [0.062, 4.836, 10.01], [3.166, 1.264, 7.729], [1.465, 8.93, 7.369], [0.73, 2.592, 11.217], [3.485, 7.766, 11.221], [2.218, 7.992, 5.044], [0.008, 0.274, 12.11], [6.846, 2.465, 11.843], [8.254, 5.712, 6.008], [3.988, 1.402, 10.153], [6.946, 0.243, 6.945], [1.266, 1.075, 11.446], [9.817, 8.937, 25.552], [2.814, 2.44, 23.983], [8.062, 4.844, 25.979], [8.066, 1.029, 24.464], [9.812, 2.442, 23.98], [4.564, 1.029, 24.467], [8.787, 1.677, 18.242], [8.34, 6.084, 18.701], [2.814, 7.687, 23.967], [1.065, 10.081, 25.984], [10.07, 9.569, 21.216], [8.068, 10.086, 25.985], [9.816, 5.16, 24.164], [6.316, 8.938, 25.556], [6.314, 10.414, 24.174], [1.067, 6.275, 24.447], [0.653, 1.547, 15.019], [8.076, 6.393, 22.352], [4.562, 10.085, 25.989], [9.43, 2.56, 16.515], [9.82, 7.688, 23.964], [2.816, 3.693, 25.565], [6.315, 3.696, 25.56], [8.063, 2.4, 25.936], [2.888, 2.697, 21.872], [9.814, 3.694, 25.562], [9.817, 10.414, 24.168], [8.07, 8.934, 22.548], [1.046, 0.243, 20.581], [1.273, 5.242, 19.779], [4.567, 2.398, 25.94], [2.923, 1.453, 16.963], [4.265, 10.392, 20.673], [1.065, 1.028, 24.462], [9.624, 7.632, 21.838], [8.052, 1.25, 22.276], [1.065, 7.639, 25.922], [8.059, 10.195, 20.982], [1.066, 4.838, 25.98], [2.821, 7.514, 21.788], [3.993, 8.347, 19.942], [1.612, 6.844, 18.146], [6.315, 5.161, 24.159], [8.068, 7.645, 25.918], [6.31, 2.44, 23.98], [2.817, 5.158, 24.166], [8.146, 8.151, 18.286], [8.066, 6.278, 24.445], [1.256, 3.804, 21.392], [4.567, 4.842, 25.981], [2.923, 6.082, 20.441], [2.815, 8.936, 25.555], [1.003, 6.731, 22.345], [6.288, 2.744, 21.918], [1.061, 2.395, 25.937], [4.637, 6.937, 22.386], [7.766, 7.525, 16.36], [3.92, 3.926, 16.098], [6.317, 7.691, 23.966], [6.318, 1.75, 20.081], [5.828, 6.243, 20.164], [0.212, 7.244, 20.001], [0.998, 1.368, 22.309], [9.838, 1.637, 20.138], [4.569, 7.644, 25.918], [8.036, 8.038, 20.306], [6.54, 7.635, 21.88], [2.815, 10.412, 24.171], [8.252, 10.214, 18.855], [4.571, 3.724, 21.763], [4.566, 6.277, 24.445], [9.755, 2.924, 21.796], [3.915, 6.325, 17.879], [4.557, 1.154, 22.291], [5.492, 6.539, 14.925], [4.881, 0.312, 18.74], [10.252, 3.879, 14.45], [4.731, 2.8, 18.365], [5.991, 8.148, 18.18], [9.277, 9.993, 15.462], [0.776, 7.955, 18.697], [10.09, 8.317, 17.776], [9.097, 4.82, 19.028], [7.679, 4.898, 15.175], [6.764, 6.08, 15.93], [8.25, 3.55, 18.892], [3.023, 3.11, 17.238], [0.114, 0.598, 17.66], [2.403, 3.875, 18.731], [10.395, 4.737, 18.228], [6.046, 9.553, 21.15], [5.662, 1.631, 18.631], [1.856, 5.869, 11.704], [1.448, 9.424, 15.721], [4.865, 7.09, 18.999], [2.553, 9.544, 21.506], [9.705, 4.816, 20.5], [6.823, 1.59, 17.64], [7.955, 3.727, 21.95], [1.442, 9.273, 19.099], [0.26, 0.056, 15.991], [2.787, 1.386, 20.306], [6.134, 5.425, 17.376], [0.078, 3.023, 15.574]]}, "structure_after_r2SCAN": {"cell_angstrom": [10.5, 10.5, 31.0], "elements": "O O Si O Si O Si O O O O Si O Si O O Si O O O O O O Si O O O O Si O O O Si Si Si O O Si O O Si O Si O O Si Si O O Si O Si Si O Si Si O O O O O O O O O O O Si O O Si Si Hf O O Hf O Hf Hf O O O O O O Hf O Hf O O O O O Hf Hf O Hf Hf O O Hf Hf O O Hf Hf Hf O O Hf O Hf O O O O O O Hf Hf O O O Hf O Hf O O O O O O O O O O O O Hf O O O Hf Hf O O O O O O O O P O P O Tc O Tc O O O O P O O Tc O O O O O Tc O O P", "tags": "11100011000100101010111111001111011110100100110001010000101110011011010122222211221222221121222212211121121121211122221212121121112111112112112111111111111111111111111111111111", "positions_angstrom": [[7.033, 2.666, 10.22], [4.72, 5.601, 12.057], [0.584, 6.226, 10.712], [10.055, 2.446, 8.807], [4.059, 4.326, 5.857], [10.076, 6.903, 7.648], [3.406, 6.162, 11.238], [7.982, 1.356, 12.248], [9.13, 8.247, 5.77], [6.52, 6.773, 7.611], [8.006, 0.011, 5.702], [4.377, 8.835, 10.433], [5.602, 4.932, 5.791], [1.937, 6.441, 5.549], [1.159, 7.298, 9.604], [5.473, 0.71, 6.439], [6.332, 5.413, 11.741], [7.048, 4.171, 7.843], [7.247, 6.735, 12.031], [9.766, 10.467, 7.555], [8.944, 0.377, 9.998], [5.6, 8.063, 9.755], [1.57, 0.536, 9.919], [3.022, 0.562, 9.168], [4.84, 3.452, 9.161], [9.83, 6.932, 11.449], [3.003, 5.303, 5.011], [2.064, 6.485, 7.174], [8.94, 0.178, 11.593], [6.864, 4.008, 12.44], [2.074, 3.4, 9.149], [1.568, 3.311, 16.714], [3.913, 1.186, 6.283], [8.376, 7.644, 11.249], [6.39, 3.842, 9.289], [4.773, 9.929, 11.578], [3.479, 5.571, 9.735], [9.46, 9.825, 6.065], [6.512, 5.212, 10.141], [7.665, 1.368, 7.896], [1.809, 9.397, 5.806], [8.086, 7.764, 9.64], [6.841, 5.403, 6.788], [6.835, 9.361, 7.815], [8.413, 9.159, 11.891], [0.569, 3.323, 9.762], [6.793, 7.977, 8.67], [0.389, 10.054, 5.281], [3.007, 0.001, 5.574], [4.209, 0.951, 11.677], [3.948, 2.685, 5.564], [3.449, 4.21, 8.883], [1.074, 7.456, 8.009], [0.328, 6.162, 5.244], [9.141, 1.09, 8.571], [9.542, 6.713, 6.122], [2.672, 1.012, 12.306], [3.537, 4.511, 7.337], [3.586, 9.54, 9.198], [5.373, 1.884, 12.298], [0.06, 4.847, 10.001], [3.166, 1.264, 7.729], [1.465, 8.93, 7.369], [0.722, 2.608, 11.215], [3.492, 7.765, 11.224], [2.218, 7.992, 5.044], [0.003, 0.29, 12.109], [6.843, 2.469, 11.836], [8.254, 5.712, 6.008], [3.986, 1.402, 10.152], [6.946, 0.243, 6.945], [1.259, 1.093, 11.444], [10.017, 9.048, 25.82], [3.013, 2.55, 24.251], [8.262, 4.954, 26.247], [8.266, 1.14, 24.732], [10.011, 2.553, 24.248], [4.764, 1.14, 24.735], [8.962, 1.723, 18.504], [8.544, 6.155, 18.901], [3.014, 7.798, 24.235], [1.265, 10.192, 26.252], [10.26, 9.643, 21.416], [8.268, 10.197, 26.253], [10.015, 5.271, 24.432], [6.516, 9.049, 25.824], [6.514, 10.525, 24.443], [1.267, 6.386, 24.715], [1.063, 1.234, 15.624], [8.281, 6.504, 22.628], [4.762, 10.196, 26.258], [9.726, 2.43, 16.779], [10.02, 7.799, 24.232], [3.016, 3.804, 25.833], [6.514, 3.807, 25.828], [8.263, 2.511, 26.204], [3.103, 2.732, 22.126], [10.013, 3.805, 25.83], [10.016, 10.525, 24.436], [8.287, 9.039, 22.815], [1.185, 0.356, 20.759], [1.497, 5.283, 20.034], [4.766, 2.509, 26.208], [3.22, 1.394, 17.35], [4.42, 10.41, 20.95], [1.265, 1.139, 24.73], [9.824, 7.732, 22.101], [8.24, 1.343, 22.56], [1.265, 7.75, 26.191], [8.234, 10.295, 21.252], [1.265, 4.948, 26.248], [3.017, 7.623, 22.071], [4.213, 8.356, 20.324], [1.959, 6.932, 18.426], [6.515, 5.272, 24.427], [8.268, 7.756, 26.186], [6.51, 2.551, 24.248], [3.017, 5.269, 24.434], [8.316, 8.224, 18.562], [8.266, 6.389, 24.713], [1.484, 3.894, 21.65], [4.766, 4.953, 26.249], [3.21, 6.142, 20.665], [3.015, 9.047, 25.823], [1.212, 6.807, 22.594], [6.512, 2.816, 22.177], [1.261, 2.506, 26.205], [4.825, 7.021, 22.673], [7.897, 7.823, 16.651], [4.151, 3.805, 16.355], [6.517, 7.802, 24.234], [6.666, 1.841, 20.314], [6.059, 6.153, 20.592], [0.452, 7.27, 20.253], [1.173, 1.457, 22.54], [9.975, 1.738, 20.43], [4.769, 7.755, 26.186], [8.204, 8.106, 20.582], [6.735, 7.75, 22.167], [3.015, 10.523, 24.439], [8.414, 10.263, 19.122], [4.775, 3.766, 21.991], [4.766, 6.388, 24.713], [9.96, 3.017, 22.071], [4.468, 5.817, 18.304], [4.747, 1.223, 22.543], [5.92, 6.872, 14.776], [5.135, 0.376, 19.06], [10.673, 3.391, 14.593], [4.966, 2.856, 18.699], [6.136, 7.911, 18.642], [9.552, 9.914, 15.967], [1.071, 7.992, 18.996], [10.361, 8.426, 18.104], [9.329, 4.905, 19.231], [8.443, 5.779, 14.691], [7.249, 6.4, 15.698], [8.499, 3.636, 19.046], [3.279, 3.061, 17.555], [0.368, 0.604, 18.244], [2.616, 3.897, 19.006], [10.651, 4.873, 18.458], [6.239, 9.66, 21.467], [5.919, 1.686, 18.915], [1.855, 5.871, 11.702], [1.711, 9.181, 16.363], [4.985, 6.889, 19.474], [2.711, 9.628, 21.818], [9.91, 4.866, 20.709], [7.014, 1.637, 17.855], [8.158, 3.823, 22.211], [1.754, 9.283, 19.433], [0.529, -0.188, 16.643], [2.978, 1.424, 20.556], [6.769, 5.171, 16.784], [0.424, 2.732, 15.837]]}, "run_times": ["melt and quench of 2 cells with the learned potential PET-MAD, 64 runs (176 atoms): 3,109 to 8,227 s each on 4 vCPUs (AMD EPYC, Intel Xeon).", "r²SCAN relaxation, 126 runs (176 atoms): 161 to 2,006 s each on 16 vCPUs (AMD EPYC, Intel Xeon).", "HSE06 single point, 3 runs (176 atoms): 823 to 1,023 s each on 16 vCPUs (AMD EPYC)."]}